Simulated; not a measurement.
{"formula": "Cs4Mg3H10", "space_group": "Cmce", "property": "point defect", "of": {"defect": "Li on Mg's site", "site": ["Mg", "4a", 0, 0, 0]}, "method": {"name": "HSE06 supercell at one k-point, with the atoms held where r²SCAN left them after a search in PBEsol, and corrected for its size", "program": "VASP 6.6.1, with our DFT code for the band gap and the permittivities, and pydefect 0.10.1 for the correction"}, "notes": ["This Li has no valence electron left to give once the defect's charge is −1, so at +1 the further holes are on the host's atoms. Only the nearest neighbours are listed, so longer bonds may be left out.", "The remaining notes are on the crystal's structure and ground state.", "The measured crystal that matches it was made under high pressure, and may be only metastable at normal pressure.", "The gap in r²SCAN is typically 20 to 30% too narrow, by our tests."], "caution": "Some of these results are doubtful; see the notes after them.", "structure": {"cell": {"a": 6.236, "b": 14.729, "c": 13.708}, "sites": [["Cs", "8f", 0, 0.0464, 0.3609], ["Cs", "8f", 0, 0.2459, 0.1056], ["Mg", "4a", 0, 0, 0], ["Mg", "8f", 0, 0.1168, 0.8441], ["H", "8e", 0.25, 0.3918, 0.25], ["H", "8f", 0, 0.0235, 0.1416], ["H", "8f", 0, 0.2553, 0.3535], ["H", "16g", 0.2056, 0.0945, 0.9603]], "relaxed_in": "r²SCAN", "starting_structure": "a measured one, of the deuterated compound, from the Crystallography Open Database"}, "values": {"host_band_gap_eV": 4.27, "stable_charges": [1, -1], "transition_levels": [{"charges": "+1/-1", "above_valence_band_eV": 2.15, "below_conduction_band_eV": 2.12}]}, "ground_state": {"method": "r²SCAN", "program": "our DFT code", "energy_above_hull_meV_per_atom": 0, "magnetic_order": "none"}, "notes_on_the_results": {"notes": ["Charges from +1 to −1 were calculated, in a supercell of 102 atoms whose images lie 11.9 Å apart. There, at one mean-value k-point, away from Γ, VASP relaxed 13 defect structures with PBEsol, and then, with r²SCAN, the best at each charge that the defect held. A relaxation stops, often at its first step in the second functional, once it is predicted to gain under 4 meV more in the first or 8 meV in the second, and that gain is counted. One that runs out of steps may have up to 50 meV left. The size correction (after Kumagai and Oba) uses a static permittivity of 7.1 to 9.8 by axis. Of two sites it is on the one that is lowest at a charge of −1, by 0.05 eV in PBEsol. Its other charges were started only there, and on another site its levels may differ.", "VASP then ran HSE06 on four of the defect's structures and on the perfect cell, with the atoms held. Those are the states that were stable in r²SCAN or might become so, and the hybrid hasn't tested any other charge. The valence-band top is the perfect cell's highest level, moved by r²SCAN's step from its k-point to the true top, and the gap of 4.3 eV is HSE06's by our DFT code.", "As the Fermi level rises through the gap, the defect's charge goes from +1 to −1. (+1/−1) lies 2.15 eV above the valence-band top and 2.12 eV below the conduction-band bottom. It takes more than one electron at once (negative U), and there the charge 0 lies 0.80 eV higher.", "Counting from the valence-band top, the study from r²SCAN's energies, in the same gap, has (+1/−1) at 2.15 eV.", "At a charge of −1, it has 6 H at 2.03 to 2.06 Å, where Mg had 6 H at 1.97 Å. At a charge of +1, it has 4 H at 1.77 to 1.84 Å, where Mg had 6 H at 1.97 Å (of which 2 H are now 2.62 to 3.22 Å away), and lies 0.3 Å off the site, and one H atom has moved 3.2 Å off its site, and two H have formed a bond of 0.75 Å.", "HSE06 often makes so wide a gap too narrow, by a few tenths of an eV or, in the widest, by over 2 eV, so levels may lie further from one edge or both than is given, and one just inside the true gap may be missed."], "on_the_method": {"known_error": "Only two deep acceptors' levels were checked, which were 0.06 and 0.13 eV deeper than measured."}}, "run_times": {"this_property": ["Our DFT code, r²SCAN single point (34 atoms, 16 k-points): 19 s on 4 vCPUs (Intel Xeon).", "Our DFT code, HSE06 single point with band energies (34 atoms, 12 k-points, bands at 2 k-points): 2.5 min on 16 vCPUs (AMD EPYC).", "Our DFT code, r²SCAN single point with band energies (34 atoms, 40 k-points, bands at 4 k-points): 7 s on 16 vCPUs (AMD EPYC).", "Our DFT code, r²SCAN DFPT Γ-point phonons, permittivity and Born charges with their ground state (34 atoms, 16 k-points, further k-points of its own for the field's response): 74 s on 16 vCPUs (AMD EPYC).", "pydefect, finite-size charge corrections, 30 runs: 2 to 7 s each on 4 vCPUs (AMD EPYC), summing to 90 s.", "Its runs, timed or not, include those on the perfect crystal, and the semilocal search for the defect's structures."]}}